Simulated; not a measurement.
{"subject": "Diffusion of one Ir adatom at a B step (with a triangular microfacet) of Mg(0001)", "series": ["Adatoms at a B step (with a triangular microfacet) of Mg(0001), in which the adatom changes", "Ir adatoms at a B step (with a triangular microfacet) of metals' close-packed faces, in which the substrate's metal changes"], "substrate": "The cell has Mg₁₀₈ and one adatom, in 9.53 × 22.60 Å at 90°, and is 26.6 Å high. It was cut from the hcp crystal (a = 3.177 Å in r²SCAN+rVV10, and r²SCAN+rVV10's c/a of 1.618), with close-packed rows along x, and its lowest 54 atoms are held. The slab is the vicinal (1 0 -1 8) face, whose straight steps have no kinks and lie only four or five rows apart. The clean slab was relaxed in each semilocal method, also from one random shake, which found nothing lower by over 0.02 eV. No other reconstruction was tried, whatever the real face does.", "method": {"r²SCAN+rVV10": "Plane-wave PAW in the DFT code, with a cutoff of 570 eV (the middle of a smooth one), 4 × 2 k-points shifted off Γ, Gaussian smearing of 0.15 eV extrapolated to zero, and a dipole correction. Sites and saddles were run without spin, unless a test of each found a lower magnetic state. Each site and saddle is converged to 0.03 eV/Å on DFT's own forces, and each saddle's DFT curvature along its path is negative or nearly zero, unless a doubt says otherwise. Forces had an SCF tolerance of 1e-6 eV an atom, which is looser than the default. Each energy had the default, and the program's search for lower electronic states.", "PBEsol": "Converged in the same way at its own lattice constant (-0.0%), with a cutoff of 420 eV. r²SCAN+rVV10's points didn't give its barriers, so it had a search of its own, from those paths.", "RPBE": "Converged in the same way at its own lattice constant (+1.7%), with a cutoff of 420 eV. Its points began at r²SCAN+rVV10's, and it had no search of its own for other sites or paths.", "search": "The learned potential PET-MAD-S v1.6.0, corrected to this case's 35 r²SCAN+rVV10 points, proposed the structures. From 23 unlike places it found 6 sites and traced 12 paths between sites. Exchange with the surface's atoms isn't covered. Every energy here is DFT's, but which sites a saddle joins, and the stability of each point in other directions, rest on that corrected potential.", "left_out": "The energies have no zero-point or thermal part, and no spin–orbit coupling. The cell is neutral, and the surface has no defects but those named."}, "known_errors": ["Against 5 measured barriers along steps, r²SCAN+rVV10's median error is 35% (0.27 eV), and against 10 measured Ehrlich–Schwoebel barriers it is 0.15 eV (120% of their mean size), with 0.68 eV the worst. PBEsol's are 39% and 136%, and RPBE's 30% and 98%. Always guessing the median measured value would err by 18% and 0.05 eV (44%), so both miss our marks. It was noticed afterwards that one measured descent probably counts from a trap at the step's brink. Counted so, r²SCAN+rVV10's median error falls to 0.10 eV (85%), which still misses. Real steps have kinks, at which descent can be easier. On flat faces, mostly of metals, r²SCAN+rVV10's barriers have a median error of 26% against 87 measurements, which misses our mark of 20%.", "Against 26 measured adsorption energies of metal atoms, nearly all on metals, r²SCAN+rVV10's median error is 26% (0.53 eV; always guessing the measured median gives 15%), and it binds too strongly in 21. That misses our mark of 10%.", "A harder search from other starts, begun on another potential, was made for 7 random cases of this sort (1 slower one had not ended, and may do worse). It changed none of 27 barriers by over 0.03 eV, and 1 more had a value in only one of the searches. Rearranged structures are only met by chance, and it met one over 0.1 eV below the usual search's lowest in none of those cases.", "In 4 random cases at steps, one more layer with a finer k-mesh and more vacuum changed barriers by a mean of 0.02 eV (4% of their mean size) and at most 0.05 eV, and adsorption energies by a mean of 0.01 eV (1% or less of their mean size) and at most 0.01 eV. It changed one case's Ehrlich–Schwoebel barriers by more, from +0.09 to -0.06 eV by a hop, and from -0.07 to -0.16 by exchange. Wider terraces weren't tried. "], "meanings": "An adsorption energy is from the clean slab and the free atom, and is negative where the atom binds. The terrace's hop runs along the step, between the first and second rows behind the edge's own. A barrier for descending counts from the lowest site at the brink, or from the terrace's if the brink has none. An Ehrlich–Schwoebel barrier is the descent's saddle less that of the terrace's hop. In an exchange the adatom takes the place of an atom of the edge, and pushes it out to the step's foot. Exchange on the terrace and along the foot isn't covered, though on some (100) faces it is the terrace's easier move.", "doubts": ["Some of these results are doubtful; see the notes after them."], "energies_eV": {"barrier for hopping along the step's foot": {"r²SCAN+rVV10": 0.269, "RPBE": 0.298}, "energy at the step's foot, from the terrace": {"r²SCAN+rVV10": -1.523, "PBEsol": -1.499, "RPBE": -1.251}, "adsorption energy at the step's foot": {"r²SCAN+rVV10": -6.63, "PBEsol": -7.468, "RPBE": -6.031}, "adsorption energy in the rearranged structure": {"r²SCAN+rVV10": -7.938}}, "not_found": ["The barrier for hopping on the terrace isn't given in r²SCAN+rVV10 and RPBE, as r²SCAN+rVV10's lowest route runs below the site from which it starts, by 1.02 eV on the corrected potential, so the atom may be trapped on the way. That route's top lies 0.18 and 0.18 eV above the site.", "The barrier for hopping on the terrace isn't given in PBEsol, as PBEsol's lowest route runs below the site from which it starts, by 1.16 eV on the corrected potential, so the atom may be trapped on the way. That route's top lies 0.15 eV above the site.", "The barrier for hopping along the step's foot isn't given in PBEsol, as PBEsol's lowest route runs below the site from which it starts, by 0.11 eV on the corrected potential, so the atom may be trapped on the way. That route's top lies 0.22 eV above the site.", "Nor is any Ehrlich–Schwoebel barrier given in r²SCAN+rVV10, PBEsol and RPBE, as those count from the terrace's saddle.", "r²SCAN+rVV10 has no barrier for descending by a hop, as the paths that were tried lead down into a rearranged structure.", "PBEsol has no barrier for descending by a hop, as the paths that were tried lead down into a rearranged structure."], "agreement_between_methods": ["The barrier for hopping along the step's foot spans 0.029 eV among these 2 methods, or 10% of their mean size.", "The adsorption energy at the step's foot spans 1.437 eV among these 3 methods, or 21% of their mean size.", "They agree on the sign of each energy that more than one of them gives."], "sites_and_saddles_in_r²SCAN+rVV10": {"terrace site": {"nearest_neighbours_A": "2 Mg at 2.44, 1 Mg at 2.61, 1 Mg at 2.63", "distance_beyond_the_edge's_row_A": -4.06, "height_over_the_edge's_row_A": 1.39, "most_displaced_atom_of_the_slab": "Mg, by 0.48 Å", "adatom's_Hirshfeld_moment_muB": 0.0, "change_in_the_work_function_eV": 0.08, "atoms_around_the_adatom_A": "Ir 0.00 0.00 0.00; Mg -1.06 -1.27 -1.80; Mg 0.98 2.00 -1.00; Mg 2.04 -0.92 -1.35; Mg -2.04 1.44 -0.84; Mg 0.65 0.48 -3.88"}, "saddle on the terrace, whose barrier isn't given": {"energy_over_the_terrace_site_eV": 0.178, "nearest_neighbours_A": "1 Mg at 2.40, 1 Mg at 2.50, 1 Mg at 2.57, 1 Mg at 2.74", "distance_beyond_the_edge's_row_A": -3.57, "height_over_the_edge's_row_A": 1.22, "most_displaced_atom_of_the_slab": "Mg, by 0.74 Å", "adatom's_Hirshfeld_moment_muB": 0.0, "change_in_the_work_function_eV": 0.08, "adatom's_rough_share_of_the_motion_along_the_path": 0.25, "atoms_around_the_adatom_A": "Ir 0.00 0.00 0.00; Mg 1.29 1.48 -1.38; Mg -0.96 -1.71 -1.55; Mg -2.22 0.91 -0.93; Mg 2.04 -1.41 -1.16; Mg -0.57 3.26 -0.09; Mg 0.71 -0.09 -3.91"}, "site at the step's foot": {"energy_over_the_terrace_site_eV": -1.523, "nearest_neighbours_A": "1 Mg at 2.44, 1 Mg at 2.57, 1 Mg at 2.58, 1 Mg at 2.66, 1 Mg at 2.71, 1 Mg at 2.76", "distance_beyond_the_edge's_row_A": 2.04, "height_over_the_edge's_row_A": -0.9, "most_displaced_atom_of_the_slab": "Mg, by 0.62 Å", "adatom's_Hirshfeld_moment_muB": 0.0, "change_in_the_work_function_eV": 0.06, "atoms_around_the_adatom_A": "Ir 0.00 0.00 0.00; Mg 0.76 -0.77 -2.19; Mg -0.97 -2.29 0.62; Mg -0.96 2.10 -1.14; Mg 2.02 -1.68 0.37; Mg 2.06 1.62 -0.70; Mg -2.22 -0.57 -1.54"}, "saddle along the step's foot": {"energy_over_the_terrace_site_eV": -1.254, "nearest_neighbours_A": "1 Mg at 2.45, 1 Mg at 2.54, 1 Mg at 2.61, 2 Mg at 2.64", "distance_beyond_the_edge's_row_A": 1.37, "height_over_the_edge's_row_A": -1.04, "most_displaced_atom_of_the_slab": "Mg, by 0.98 Å, with its neighbours 1 Mg at 2.95, 1 Mg at 3.01, 1 Ir at 3.06, 1 Mg at 3.27, 1 Mg at 3.31, 1 Mg at 3.38, 1 Mg at 3.48, 1 Mg at 3.52 Å", "adatom's_Hirshfeld_moment_muB": 0.0, "change_in_the_work_function_eV": -0.01, "adatom's_rough_share_of_the_motion_along_the_path": 0.2, "atoms_around_the_adatom_A": "Ir 0.00 0.00 0.00; Mg -1.29 -0.02 -2.08; Mg 0.58 -1.97 1.50; Mg 2.06 0.04 -1.61; Mg -2.24 -1.31 0.50; Mg 0.63 2.47 -0.70; Mg 0.41 -2.41 -1.65; Mg -2.30 2.00 -0.18; Mg 3.42 -1.45 0.60"}, "rearranged structure": {"energy_over_the_terrace_site_eV": -2.831, "nearest_neighbours_A": "1 Mg at 2.52, 1 Mg at 2.55, 2 Mg at 2.68, 2 Mg at 2.75, 2 Mg at 2.78", "distance_beyond_the_edge's_row_A": -0.41, "height_over_the_edge's_row_A": -0.59, "most_displaced_atom_of_the_slab": "Mg, by 2.06 Å, with its neighbours 1 Ir at 2.52 Å", "adatom's_Hirshfeld_moment_muB": 0.0, "change_in_the_work_function_eV": -0.08, "atoms_around_the_adatom_A": "Ir 0.00 0.00 0.00; Mg 0.00 2.28 1.07; Mg -0.01 -0.94 -2.37; Mg -2.55 0.30 0.74; Mg 2.56 0.30 0.74; Mg -1.48 -2.31 0.09; Mg 1.47 -2.32 0.10; Mg 1.49 1.73 -1.58; Mg -1.49 1.73 -1.59; Mg 3.14 -0.89 -2.20; Mg -3.15 -0.89 -2.20"}}, "clean_surface": {"work_function_eV": {"r²SCAN+rVV10": 3.8, "PBEsol": 3.73, "RPBE": 3.61}}, "free_atom": {"moment_muB": {"r²SCAN+rVV10": 3.0, "PBEsol": 3.0, "RPBE": 3.0}}, "notes_on_the_results": {"doubts": ["The search in PBEsol ended with a site or path that DFT hadn't converged and that might change a barrier.", "The search met a structure in which the atom has gone beneath the surface, or displaced or reacted with its atoms, and which is 1.31 eV lower in r²SCAN+rVV10 and 1.23 eV lower in PBEsol. So any barriers are those of a metastable adatom, and the barrier to that structure, which wasn't calculated, may be lower.", "In r²SCAN+rVV10 and PBEsol a path between sites leads down into a rearranged structure, on the corrected potential. It wasn't counted as a hop, so the atom may well sink or react before it hops, and no rates are given."]}, "run_times": ["r²SCAN+rVV10 relaxation of a bulk metal in the DFT code (2 atoms): 15 s on 8 vCPUs (AMD EPYC).", "r²SCAN+rVV10 relaxation of a clean slab (108 atoms): 522 s on 16 vCPUs (AMD EPYC).", "search for sites and paths on the learned potential PET-MAD-S v1.6.0 (109 atoms): 475 s on 8 vCPUs (Intel Xeon).", "r²SCAN+rVV10 single points that steer the search in the DFT code, 10 runs (109 atoms): 13 to 28 s each on one H100.", "search for sites and paths on the learned potential PET-MAD-S v1.6.0, corrected to the DFT points so far, 9 runs (109 atoms): 301 to 1,267 s each on 8 vCPUs (AMD EPYC, Intel Xeon).", "r²SCAN+rVV10 points that settle a minimum, and its search for lower states, in the DFT code, 3 runs (109 atoms): 43 to 55 s each on one H100.", "r²SCAN+rVV10 points that settle a saddle, and its search for lower states, in the DFT code, 5 runs (109 atoms): 50 to 62 s each on one H100.", "r²SCAN+rVV10 single point of a clean slab, with the search for lower states, in the DFT code (108 atoms): 34 s on one H100.", "r²SCAN+rVV10 states of a free atom in the DFT code (1 atoms): 242 s on 8 vCPUs (AMD EPYC).", "PBEsol relaxation of a bulk metal in the DFT code (2 atoms): 7 s on 8 vCPUs (AMD EPYC).", "PBEsol relaxation of a clean slab, 2 runs (108 atoms): 67 to 362 s each on 16 vCPUs (AMD EPYC 9755, Intel Xeon Platinum 8488C).", "PBEsol single point of a clean slab, with the search for lower states, in the DFT code (108 atoms): 469 s on 16 vCPUs (AMD EPYC 9755).", "PBEsol states of a free atom in the DFT code (1 atoms): 30 s on 8 vCPUs (AMD EPYC).", "PBEsol points that settle a minimum, and its search for lower states, in the DFT code, 4 runs (109 atoms): 28 to 52 s each on one H100.", "PBEsol points that settle a saddle, and its search for lower states, in the DFT code, 7 runs (109 atoms): 31 to 53 s each on one H100.", "PBEsol single points that steer the search in the DFT code, 3 runs (109 atoms): 16 to 18 s each on one H100.", "RPBE relaxation of a bulk metal in the DFT code (2 atoms): 7 s on 8 vCPUs (AMD EPYC).", "RPBE relaxation of a clean slab, 2 runs (108 atoms): 47 to 486 s each on 16 vCPUs (AMD EPYC 9755, Intel Xeon Platinum 8488C).", "RPBE single point of a clean slab, with the search for lower states, in the DFT code (108 atoms): 495 s on 16 vCPUs (AMD EPYC 9755).", "RPBE states of a free atom in the DFT code (1 atoms): 49 s on 8 vCPUs (AMD EPYC).", "RPBE points that settle a minimum, and its search for lower states, in the DFT code, 2 runs (109 atoms): 33 to 39 s each on one H100.", "RPBE points that settle a saddle, and its search for lower states, in the DFT code, 4 runs (109 atoms): 36 to 53 s each on one H100."]}